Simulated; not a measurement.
{"formula": "Y4ScAg3", "space_group": "Pmmm", "property": "plasma frequency and Fermi velocity", "method": {"name": "r²SCAN", "program": "The DFT code and BoltzTraP2 26.3.1", "known_error": "In our tests on 28 metals, its plasma frequencies missed the measured ones by 13% in the median and were mostly too high, most of all in the magnets Fe and FeSn, at 1.7 and 2.6 times the measured."}, "notes": ["BoltzTraP2 interpolated the bands from 3266 irreducible k-points. The sums over the Fermi surface are at 300 K, without spin–orbit coupling. The plasma frequency is Drude's, unscreened. All electrons are taken to have one mean free path λ, which isn't calculated. Correlations that make electrons heavier are left out.", "These are the figures of the magnetic order that is given, and can change much with that order."], "caution": "The crystal's structure or ground state is in some doubt; see the notes after the results.", "structure": {"cell": {"a": 3.687, "b": 5.167, "c": 10.473}, "sites": [["Y", "1a", 0, 0, 0], ["Y", "1c", 0, 0, 0.5], ["Y", "2r", 0, 0.5, 0.2629], ["Sc", "1f", 0.5, 0.5, 0], ["Ag", "1h", 0.5, 0.5, 0.5], ["Ag", "2s", 0.5, 0, 0.2381]], "relaxed_in": "r²SCAN", "starting_structure": "a calculated one from the Alexandria database"}, "values": {"plasma_frequency_eV": 2.64, "rms_fermi_velocity_1e5_m_per_s": 2.74, "resistivity_times_mean_free_path_1e-16_ohm_m2": 21.5, "lowest_plasma_frequency_eV": 2.05, "highest_plasma_frequency_eV": 3.34, "resistivity_times_mean_free_path_along_best_axis_1e-16_ohm_m2": 14.2, "resistivity_times_mean_free_path_along_worst_axis_1e-16_ohm_m2": 33.0, "spin_polarisation_of_current_percent": -11}, "ground_state": {"method": "r²SCAN", "program": "dft", "energy_above_hull_meV_per_atom": 75, "magnetic_order": "ferromagnetic", "kind_of_order_is_decided_in_this_method": false}, "notes_on_the_results": {"notes": ["The plasma frequency is 3.34 eV along a, 2.34 along b and 2.05 along c, with a root mean square of 2.64.", "The resistivity times λ is 14.2 × 10⁻¹⁶ Ω m² along a, 25.8 along b and 33.0 along c, with a harmonic mean of 21.5.", "The mean plasma frequency is 1.76 eV for the majority spin and 1.96 eV for the minority spin, which add in squares. In these sums the two spins have 0.53 and 0.35 states per eV and atom, with root-mean-square velocities of 2.37 and 3.23 × 10⁵ m/s. With one relaxation time, the current's spin polarisation is 11%, in favour of the minority spin.", "The remaining notes are on the crystal's structure and ground state.", "The magnetic order is undecided, since the lowest states are too close to rank with confidence. DFT often gives a metal weak moments that the real one lacks, so this one's may not be real."]}, "run_times": {"this_property": ["r²SCAN single point with band energies, 14 runs (8 atoms, 440 k-points, spin-polarised): from 29 s (bands at 80 k-points) to 50 s (bands at 653 k-points) on 16 vCPUs (AMD EPYC), summing to 9.0 min.", "BoltzTraP2, band interpolation and Boltzmann transport, 4 runs (8 atoms, 18 bands): from 5 s (80 irreducible k-points) to 16 s (1,190 irreducible k-points) on 4 vCPUs (AMD EPYC), summing to 36 s.", "BoltzTraP2, band interpolation and Boltzmann transport (8 atoms, 18 bands, 3,266 irreducible k-points): 39 s on 32 vCPUs (Intel Xeon).", "Together these used 2.8 vCPU-hours."]}}